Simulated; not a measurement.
{"formula": "AgZnVO4", "space_group": "I-4", "property": "point defect", "of": {"defect": "Zn on Ag's site"}, "method": {"name": "HSE06 supercell at one k-point, with the atoms held where r²SCAN left them after a search in PBEsol, and corrected for its size", "program": "VASP 6.6.1, with our DFT code for the band gap and the permittivities, and pydefect 0.10.1 for the correction"}, "notes": ["Charges from +1 to −1 were calculated, in a supercell of 56 atoms whose images lie 10.2 Å apart. There, at one mean-value k-point, away from Γ, VASP relaxed ten defect structures with PBEsol, and then, with r²SCAN, the best at each charge that the defect held. A relaxation stops, often at its first step in the second functional, once it is predicted to gain under 4 meV more in the first or 8 meV in the second, and that gain is counted. One that runs out of steps may have up to 50 meV left. The size correction (after Kumagai and Oba) uses a static permittivity of 7.2 to 9.7 by axis.", "Only the nearest neighbours are listed, so longer bonds may be left out.", "In such a compound of V, HSE06's gap may be too wide as well as too narrow, and the levels' depths err with it.", "The remaining notes are on the crystal's structure and ground state.", "r²SCAN puts Cu's and Ag's filled d levels too high, so such a compound's gap is typically 0.8 to 1.5 eV too narrow, and can close."], "caution": "Some of these results are doubtful; see the notes after them.", "structure": {"cell": {"a": 5.113, "c": 8.162}, "sites": [["Ag", "2a", 0, 0, 0], ["Zn", "2b", 0, 0, 0.5], ["V", "2c", 0, 0.5, 0.25], ["O", "8g", 0.1582, 0.2746, 0.3704]], "relaxed_in": "r²SCAN", "starting_structure": "a calculated one from the Alexandria database"}, "values": {"host_band_gap_eV": 3.77, "stable_charges": [1, 0], "further_charges_may_be_stable": true, "transition_levels": [{"charges": "+1/0", "above_valence_band_eV": 3.04, "below_conduction_band_eV": 0.72}]}, "ground_state": {"method": "r²SCAN", "program": "our DFT code", "energy_above_hull_meV_per_atom": 19, "magnetic_order": "none"}, "notes_on_the_results": {"notes": ["VASP then ran HSE06 on two of the defect's structures and on the perfect cell, with the atoms held. Those are the states that were stable in r²SCAN or might become so, and the hybrid hasn't tested any other charge. The valence-band top is the perfect cell's highest level, moved by r²SCAN's step from its k-point to the true top, and the gap of 3.8 eV is HSE06's by our DFT code.", "As the Fermi level rises through the gap, the defect's charge goes from +1 to 0. (+1/0) lies 3.04 eV above the valence-band top and 0.72 eV below the conduction-band bottom. No negative state was found to be stable in the gap.", "Counting from the valence-band top, the study from r²SCAN's energies, in the same gap, has (+1/0) at 2.84 eV.", "At a charge of +1, it has 4 O at 2.04 Å, where Ag had 4 O at 2.35 Å. At a charge of 0, with one unpaired electron and 69% of the atoms' spin on one V, it has 4 O at 2.04 Å, where Ag had 4 O at 2.35 Å.", "At a charge of 0, HSE06 leaves a force of 2.1 eV/Å, net of any in the perfect cell, on an atom, so that state might gain up to some tenths of an eV by relaxing.", "At a charge of −1 the extra electrons spread widely from each of the search's usual starting structures that settled in PBEsol, whose conduction band lies too low. So four distorted starting structures were relaxed again at a k-point where that band lies 0.24 eV higher. None gave a settled structure with those electrons localised in the gap. A DX centre isn't ruled out."], "on_the_method": {"known_error": "This sort of defect wasn't checked systematically, but donors' levels deeper than 0.1 eV were 0.3 eV from measured ones on average, and anion vacancies' 0.5 eV."}}, "run_times": {"this_property": ["Our DFT code, r²SCAN single point (7 atoms, 5×5×5 k-mesh): 8 s on 4 vCPUs (Intel Xeon).", "Our DFT code, HSE06 single point with band energies (7 atoms, 5×5×5 k-mesh, bands at 3 k-points): 27 s on 16 vCPUs (AMD EPYC).", "Our DFT code, r²SCAN single point with band energies (7 atoms, 6×6×6 k-mesh, bands at 4 k-points): 11 s on 4 vCPUs (Intel Xeon).", "Our DFT code, r²SCAN DFPT Γ-point phonons, permittivity and Born charges with their ground state (7 atoms, 128 k-points, further k-points of its own for the field's response): 17 s on 16 vCPUs (AMD EPYC).", "pydefect, finite-size charge corrections, 11 runs: 2 to 4 s each on 4 vCPUs, summing to 29 s.", "Its runs, timed or not, include those on the perfect crystal, and the semilocal search for the defect's structures."]}}